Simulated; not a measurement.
{"formula": "HoIr2", "space_group": "Fd-3m", "property": "relaxed structure and formation energy", "method": {"name": "r²SCAN", "program": "our DFT code", "known_error": "On compounds of trivalent lanthanides with 4f in the core in our tests, it missed measured volumes by 1.5% and five formation enthalpies by 0.1 eV per atom on average. Its competing phases and elements may have used one too. Put on one zero, their energies agreed within 0.13 meV per atom in nine of ten, but about one magnetic run in fifty ended in another state."}, "notes": ["A learned potential took the relaxation's first steps, and DFT finished it. No distortion of lower symmetry was looked for, except any that an order of spins or orbitals brings, so the crystal may be unstable against one.", "The values with spin–orbit coupling rest on a further run, with no atom moved. All the others leave it out. In our tests on six compounds, our DFT code and VASP differed by 0.01 eV per atom on average in the coupling's effect on the formation energy. The coupling's change in the states at the Fermi level is from a coarse mesh of k-points, which in our tests left it up to 0.06 per eV per atom off.", "The hull is built from a list of measured and predicted phases of these elements, in the same method. Most of those were relaxed by a learned potential and then loosely by DFT, which in a few left the potential's cell as it was.", "The states at the Fermi level are averaged over about 0.1 eV.", "The formation energy is relative to hcp Ho (taken without spin, though weak 5d moments would lower it by about 20 meV per atom) and fcc Ir.", "Our list of phases has no other structure of this formula, so none was compared.", "Ho is calculated as trivalent, with its 4f electrons held in the core, so their moment and levels are left out. Its PAW file is pslibrary's, regenerated with an added f projector that was set by agreement with VASP.", "Holding 4f in the core leaves false steps in formation energy from one lanthanide to the next. The energy above the hull mostly cancels these steps. A frozen 4f shell overstates the lanthanides' contraction. In our r²SCAN tests against measured cells, insulators' volumes were typically 2% too large with Pr or Nd and 1 to 2% too small with Dy to Tm, against 0.5% too large with Y, La or Lu.", "Its values with spin–orbit coupling are our DFT code's without it, plus the changes that VASP finds in r²SCAN, since our DFT code can't add it with our PAW files that hold 4f electrons in the core."], "values": {"formation_energy_eV_per_atom": -0.92, "energy_above_hull_meV_per_atom": 0, "band_gap_eV": 0.0, "states_at_fermi_level_per_eV_per_atom": 0.52, "unenhanced_sommerfeld_coefficient_mJ_per_K2_per_mol_of_atoms": 1.21, "density_g_per_cm3": 17.25, "volume_Å3_per_atom": 17.63, "magnetic_order_without_4f_moments": "none", "formation_energy_with_spin_orbit_eV_per_atom": -0.94, "band_gap_with_spin_orbit_eV": 0.0, "states_at_fermi_level_with_spin_orbit_per_eV_per_atom": 0.64, "dimensions_of_bonding": 3, "is_polar": false, "nearest_neighbours_Å": {"Ir–Ir": 2.65, "Ho–Ir": 3.11}, "neighbours": {"Ho": "12 Ir at 3.11 Å and 4 Ho at 3.25 Å", "Ir": "6 Ir at 2.65 Å and 6 Ho at 3.11 Å [icosahedron]"}, "lowest_mixture_of_other_formulas": [{"formula": "HoIr3", "space_group": "P6_3/mmc", "share_of_atoms": 0.667, "formation_energy_eV_per_atom": -0.678, "structure_is_by_analogy": true}, {"formula": "HoIr", "space_group": "Pm-3m", "share_of_atoms": 0.333, "formation_energy_eV_per_atom": -0.973, "structure_is_from": "the Materials Project"}], "energy_above_that_mixture_meV_per_atom": -143}, "measured": ["Measured at an unlisted temperature: a = 7.503 Å (Felcher and Koehler, Physical Review 131, 1518, 1963; COD 1523599). The relaxed volume is 0.2% larger.", "The measured magnetic order of its Ho atoms is ferromagnetic, by neutron diffraction (Felcher and Koehler, Journal de Physique, 1964). The calculation holds the 4f electrons of Ho in the core, and so leaves out their moments.", "A real order can be non-collinear, or repeat over a longer distance than any of the few arrangements that are calculated.", "Measured: volume 17.51 Å³/atom (diffraction)."], "structure": {"origin_choice": 2, "cell": {"a": 7.507}, "sites": [["Ho", "8a", 0.125, 0.125, 0.125], ["Ir", "16d", 0.5, 0.5, 0.5]], "relaxed_in": "r²SCAN", "before_relaxation": {"source": "a measured one from the Crystallography Open Database", "space_group": "Fd-3m", "origin_choice": 2, "cell": {"a": 7.503}, "sites": [["Ho", "8a", 0.125, 0.125, 0.125], ["Ir", "16d", 0.5, 0.5, 0.5]]}}, "notes_on_the_results": {"notes": ["The relaxed crystal is itself among the listed phases, one from the Materials Project, and the Materials Project or the COD lists a sample in its space group.", "No lower state came from starting with parallel spins."]}, "run_times": {"relaxation_and_ground_state": ["Our DFT code, r²SCAN single point, 5 runs (6 atoms): from 7 s (7×7×7 k-mesh, light settings) to 11 s (1,024 k-points) on 4 vCPUs (Intel Xeon), summing to 46 s.", "Our DFT code, r²SCAN relaxation (6 atoms, 7×7×7 k-mesh, 5 steps): 13 s on 4 vCPUs (Intel Xeon).", "Our DFT code, r²SCAN single point with band energies (6 atoms, 432 k-points, bands at 83 k-points): 7 s on 4 vCPUs (AMD EPYC)."]}}